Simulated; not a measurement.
{"formula": "ThPd2Si2", "space_group": "I4/mmm", "property": "electric field gradients and quadrupole couplings", "method": {"name": "r²SCAN", "program": "our DFT code", "known_error": "In our tests on 74 crystals, 83 quadrupole couplings of various elements lay typically 10% from the measured ones, and within 25% four times in five, though small ones can be far off."}, "notes": ["The gradients are for atoms at rest. Vzz is the tensor's principal value of largest size. A coupling is the size of eQVzz/h, for the isotope's tabulated quadrupole moment Q (Stone, IAEA, INDC(NDS)-0833, 2021).", "Spin–orbit coupling is left out, which can move the gradients at and beside Th. In our tests it moved some heavy elements' by next to nothing, and Bi's in Bi₂Se₃ by over half.", "The gradient at Pd is what is left of large parts that cancel. In our repeats of gradients over 0.3 × 10²¹ V/m² that passed our other checks, our DFT code's and VASP's sizes differed by over a quarter at 3 of 36 sites of Pd and 12 of 55 of Pt."], "caution": "Some of these results are doubtful; see the notes after them.", "structure": {"cell": {"a": 4.224, "c": 10.006}, "sites": [["Th", "2a", 0, 0, 0], ["Pd", "4d", 0, 0.5, 0.25], ["Si", "4e", 0, 0, 0.3815]], "relaxed_in": "r²SCAN", "starting_structure": "a calculated one from the Materials Project"}, "values": {"sites": {"Th": {"Vzz_1e21_V_per_m2": null}, "Pd": {"Vzz_1e21_V_per_m2": -0.17, "asymmetry": 0.0, "Vzz_axis": "along c", "isotope": "105Pd", "quadrupole_coupling_size_MHz": 2.77, "highest_NQR_line_MHz": 0.83}, "Si": {"Vzz_1e21_V_per_m2": 1.3, "asymmetry": 0.0}}}, "ground_state": {"method": "r²SCAN", "program": "our DFT code", "energy_above_hull_meV_per_atom": 0, "magnetic_order": "none"}, "notes_on_the_results": {"notes": ["In 10²¹ V/m², Vzz comes out as −0.38 (asymmetry 0.00) at Th. That isn't given as a value, since it changes much with the k-points.", "By Löwdin's projections, Pd's d orbitals hold 9.25 electrons, and dxy + dx²−y² − (dxz + dyz)/2 − dz² is +0.05, with z along the axis of Vzz. These counts move charge from anions to cations, so they compare only between sites with like neighbours, and to about 0.03 electron. A positive imbalance makes Vzz more positive, but uneven p orbitals, which aren't counted, often outweigh it.", "At Si, a coarser mesh of k-points may change the gradient by up to a quarter, or by 0.04 × 10²¹ V/m² where it is small.", "The remaining notes are on the crystal's structure and ground state.", "Learned potentials relaxed some other structures of this formula and put them higher, and DFT didn't calculate them, so one may still be lower."]}, "run_times": {"this_property": ["Our DFT code, r²SCAN single point with electric field gradients, 2 runs (5 atoms): 12 s (2,025 k-points) and 27 s (4,608 k-points) on 4 vCPUs (AMD EPYC).", "Our DFT code, r²SCAN single point (5 atoms, 972 k-points): 12 s on 4 vCPUs (AMD EPYC).", "Together these used 3.4 vCPU-minutes."]}}